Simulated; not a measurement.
{"property": "hyperfine couplings of a paramagnetic defect, as ESR and ENDOR would see them", "host": "Hf₀.₅Zr₀.₅O₂ in hafnia's polar orthorhombic form, with Hf and Zr in alternate (001) planes", "formula": "HfZrO4", "defect": "Mn on a site of Hf", "symbol": "Mn_Hf", "charge": 0, "spin_S": "3/2", "method": "Every coupling is calculated by DFT, and not measured, in the plane-wave PAW program VASP 6.6.1 (a patched build), with the tensors as in Szász, Hornos, Marsman and Gali (Phys. Rev. B 88, 075202). Each is under its method's name: the screened hybrid HSE06; DD-PBE0, an unscreened hybrid with a share of 1/ε∞ = 0.205 of exact exchange (with ε∞ from r²SCAN in our DFT code); the meta-GGA r²SCAN; or the GGA PBEsol. With less exact exchange a trapped carrier tends to spread further. The cell has 144 sites, on r²SCAN's lattice from our DFT code, with the Γ point alone, a cutoff of 400 eV and the PAW files Hf_sv, Mn_pv, O and Zr_sv_GW. The starting structure and the spin came from an earlier search over sites, shapes and spins, in r²SCAN and HSE06 in our DFT code. HSE06 relaxed it at that spin, aiming at forces under 0.05 eV/Å. Each method was then made self-consistent at that one structure and spin, from HSE06's orbitals. The contact term includes VASP's perturbative term for the core's polarisation at Mn and O, which VASP finds with a GGA's potential in every method. It leaves out the frozen core's polarisation at Hf and Zr. No quadrupole coupling is given for Hf, as the field gradient there depends too much on the PAW file or on spin–orbit coupling. No zero-field splitting is given, since this method can't give one for spins on heavier atoms or on separate anions. The calculation is scalar-relativistic, with no spin–orbit coupling, and so has no g shift and no orbital term. It has no vibrations either. Nuclear spins, moments and abundances are from EasySpin's table, after Stone (IAEA INDC(NDS)-0658 and 0650).", "lab_check": "For transition-metal guests' own nuclei, the method missed its check against 28 measured couplings: HSE06's median error in a coupling's size was 39%, with 8 within 30%. DD-PBE0's was 39%, r²SCAN's 51% and PBEsol's 48%. Even the 16 d³ and d⁵ ions of V to Fe, which have little orbital moment, were all too small in size in HSE06, by 30 to 57%. The 5 d⁷ and d⁸ ions of Co, Ni and Cu, whose orbital term is left out, were all too large, by 15 to 216%. For nuclei other than transition-metal guests' own, the method passed its check against 73 measured couplings of 45 centres: HSE06's median error in a coupling's size was 7%, with 65 within 30%. DD-PBE0's was 7%, r²SCAN's 10% and PBEsol's 19%. HSE06's median error in 16 measured quadrupole couplings' sizes was 8%, and 58 of 71 centres had the point group of their source's model. Signs weren't checked, and many of the measured values were read from abstracts or from others' tables. Another 8 measured centres have no finished calculation.", "known_error": "In tests in HSE06 on a few centres, the largest coupling of the atom with the most spin changed by up to 7% in a cell twice as large (5 centres, in SiC, AlN, Si₃N₄ and HfO₂), by up to 3% with a higher cutoff and finer grids (9 centres), and by under 1% when relaxed further (10). In the first two of those tests, weaker couplings changed by up to 11% and 6%. All of those were at the Γ point. For five more centres in smaller cells of InGaZnO₄, In₂O₃ and ZnO, three of them at a mean-value point, the higher cutoff and finer grids changed none by over 4%. In narrower gaps the spin reaches further, and the errors are larger: for Se⁺ in Si, in PBEsol, 512 sites on a mesh changed the nearest Si's coupling by about 20%, and a weaker one by over a factor of two. Each PAW file was tested on a few small radicals or free ions, against all-electron X2C in PySCF in the same functional, with the coupling's operator by our own code. Each isotope below has VASP's error in a for the worst test with s-like spin, and for the worst with pure p or d spin, whose a comes from polarisation alone, where there was such a test. Those errors are percentages of the all-electron HSE06 value, and a positive one lies on the side away from zero. With p or d spin, much of r²SCAN's and PBEsol's difference from HSE06 in a is this error in the core's treatment, so b and the atoms' spins compare the functionals more fairly. The field gradients weren't tested in that way. Quadrupole couplings of B, Zn, Ga, Ge and In may be somewhat off. Searching 47 defects again, with three times the random moves, found a state that was over 0.1 eV lower at 5 of their 154 stable charges (3%), all in oxides.", "definitions": "Couplings are for H = S·A·I, with the state's whole spin S, and include the sign of the isotope's magnetic moment. The isotropic part a is the contact term. The axial part b is half of the dipolar principal value of largest size, so an axial tensor has a + 2b along its axis and a − b across it. At g = 2, 28.0 MHz splits a line by 1 mT. Vzz is the electric field gradient's principal value of largest size, and η is |Vxx − Vyy|/|Vzz|. In the methods other than HSE06, b and Vzz are from the principal values whose axes lie nearest to HSE06's. An atom's spin is the net spin, in electrons, of all the space that is nearer to it than to any other atom, so a vacancy's is shared among its neighbours. The parts by angular momentum are those within its PAW sphere, which misses much of a diffuse orbital and can take in some of a neighbour's. Places are in Å from the defect's middle. They and the axes are in the Cartesian frame of the primitive cell below. A small v is a vacancy.", "notes": ["Spin lies in the d shell of Mn. Except in high-spin d⁵ and octahedral d³, the missing orbital term can change its couplings by up to a factor of three, or even their sign.", "A small a of Zr is rough, and wasn't used in finding the point group. The couplings were calculated with VASP's fine grid doubled. "], "structure_in_HSE06": {"in_words": "One Mn lies 0.33 Å from a 7-fold site of Hf, with 6 O at 1.85 to 2.06 Å.", "atoms_as_element_x_y_z_spin": ["Mn 0.00 0.00 0.00 3.08", "O 0.28 -0.92 1.59 -0.01", "O 1.48 -0.88 -0.80 -0.03", "O -1.05 -1.38 -0.83 0.00", "O 1.04 1.35 1.04 -0.03", "O -1.50 1.04 0.93 -0.02", "O 0.68 1.35 -1.41 0.00", "O -2.03 1.31 -1.61 0.00"]}, "spin_on_all_atoms_by_element": {"HSE06": {"Hf": 0.01, "Mn": 3.08, "O": -0.11, "Zr": 0.02}, "DD-PBE0": {"Hf": 0.01, "Mn": 3.03, "O": -0.06, "Zr": 0.02}, "r²SCAN": {"Hf": 0.01, "Mn": 2.92, "O": 0.04, "Zr": 0.03}, "PBEsol": {"Hf": 0.01, "Mn": 2.78, "O": 0.17, "Zr": 0.03}}, "isotopes": {"⁵⁵Mn": {"I": "5/2", "γ/2π_MHz/T": 10.529, "Q_barn": 0.33, "natural_abundance_percent": 100.0, "tests_on_radicals": {"with pure d spin": {"all_electron_a_in_HSE06_MHz": -291, "VASP's_error_percent": {"HSE06": -9, "r²SCAN": 13, "PBEsol": 0}}}}, "¹⁷O": {"I": "5/2", "γ/2π_MHz/T": -5.774, "Q_barn": -0.0256, "natural_abundance_percent": 0.038, "tests_on_radicals": {"with s-like spin": {"all_electron_a_in_HSE06_MHz": -275, "VASP's_error_percent": {"HSE06": 3, "r²SCAN": 15, "PBEsol": 6}}, "with pure p spin": {"all_electron_a_in_HSE06_MHz": -58.8, "VASP's_error_percent": {"HSE06": 5, "r²SCAN": 69, "PBEsol": 19}}, "VASP's_error_in_b_in_HSE06_percent": 2}}, "⁹¹Zr": {"I": "5/2", "γ/2π_MHz/T": -3.975, "Q_barn": -0.176, "natural_abundance_percent": 11.22, "tests_on_radicals": {"with pure d spin": {"all_electron_a_in_HSE06_MHz": 241, "VASP's_error_percent": {"HSE06": 16, "r²SCAN": 58}}, "with s-like spin": {"all_electron_a_in_HSE06_MHz": -255, "VASP's_error_percent": {"HSE06": -12, "r²SCAN": -9, "PBEsol": -10}}, "VASP's_error_in_b_in_HSE06_percent": 0}}, "¹⁷⁷Hf": {"I": "7/2", "γ/2π_MHz/T": 1.728, "Q_barn": 3.37, "natural_abundance_percent": 18.6, "tests_on_radicals": {"with pure d spin": "none", "with s-like spin": {"all_electron_a_in_HSE06_MHz": 511, "VASP's_error_percent": {"HSE06": 10, "r²SCAN": 10, "PBEsol": 12}}, "VASP's_error_in_b_in_HSE06_percent": -7}}}, "about_the_shells": "No symmetry was imposed on the runs. The approximate point group has those of the crystal's operations that keep the nearby atoms within 0.07 Å (0.2 Å in a flexible network, if its bonds match), and the main spins and their couplings within 15%, in HSE06 or on a mesh if one was run. Spins and tensors are averaged over it, since the supercell and its k-point often have less symmetry than the defect. Where they split like nuclei by more than that, the group found is too low. A shell is the nuclei of one element that lie about as far from the defect's middle and whose principal values match within about 5% of the largest, by symmetry or by chance. Its values are their mean, and its place, neighbours and axis are those of one of them. Only the defect's own atoms, those with the most spin and the most strongly coupled are given, and none that lies nearly as close to the defect's image in the next cell. The values are for one frozen structure, whose spin can be gathered on fewer atoms than ESR finds. A real centre that hops or tunnels between like distortions shows their average, and one on another of the host's sites may differ.", "approximate_point_group": "C1", "shells": [{"nucleus": "⁵⁵Mn", "count": 1, "role": "the defect's own and the one with the most spin in HSE06", "place_Å": "0.00 0.00 0.00", "neighbours": "6 O at 1.85 to 2.06 Å", "spin_on_each_atom": {"HSE06": 3.084, "DD-PBE0": 3.028, "r²SCAN": 2.923, "PBEsol": 2.783}, "spin_in_its_sphere_in_HSE06": {"s": 0.019, "p": 0.03, "d": 3.028}, "isotropic_a_MHz": {"HSE06": -124, "DD-PBE0": -125, "r²SCAN": -109, "PBEsol": -117}, "core's_part_of_a_in_HSE06_MHz": -265, "axial_b_MHz": {"HSE06": 6.35, "DD-PBE0": 6.44, "r²SCAN": 5.67, "PBEsol": 6.64}, "principal_values_in_HSE06_MHz": [-135, -125, -111], "axis_of_b_in_HSE06": "0.90 -0.19 0.38", "quadrupole_coupling_eQVzz/h_MHz": {"HSE06": 10.0, "DD-PBE0": 9.7, "r²SCAN": 10.5, "PBEsol": 7.82}, "η_in_HSE06": 0.83}, {"nucleus": "¹⁷O", "count": 1, "place_Å": "-1.05 -1.38 -0.83", "from_the_nearest_atom_with_the_most_spin_Å": 1.92, "neighbours": "1 Mn at 1.92 Å, 1 Hf at 2.23 Å and 1 Zr at 2.24 Å", "spin_on_each_atom": {"HSE06": -0.004, "DD-PBE0": 0.009, "r²SCAN": 0.034, "PBEsol": 0.065}, "spin_in_its_sphere_in_HSE06": {"s": -0.001, "p": -0.016}, "isotropic_a_MHz": {"HSE06": 0.9, "DD-PBE0": 0.49, "r²SCAN": -1.85, "PBEsol": 0.07}, "core's_part_of_a_in_HSE06_MHz": -0.58, "axial_b_MHz": {"HSE06": 5.24, "DD-PBE0": 4.95, "r²SCAN": 4.35, "PBEsol": 4.23}, "principal_values_in_HSE06_MHz": [11.4, -6.14, -2.54], "axis_of_b_in_HSE06": "0.60 0.70 0.39", "quadrupole_coupling_eQVzz/h_MHz": {"HSE06": -5.51, "DD-PBE0": -5.33, "r²SCAN": -4.96, "PBEsol": -4.42}, "η_in_HSE06": 0.52}, {"nucleus": "¹⁷O", "count": 1, "place_Å": "1.48 -0.88 -0.80", "from_the_nearest_atom_with_the_most_spin_Å": 1.9, "neighbours": "1 Mn at 1.90 Å, 1 Hf at 2.07 Å and 1 Zr at 2.21 Å", "spin_on_each_atom": {"HSE06": -0.03, "DD-PBE0": -0.019, "r²SCAN": 0.001, "PBEsol": 0.022}, "spin_in_its_sphere_in_HSE06": {"s": -0.001, "p": -0.038}, "isotropic_a_MHz": {"HSE06": 1.56, "DD-PBE0": 1.08, "r²SCAN": -0.36, "PBEsol": 0.15}, "core's_part_of_a_in_HSE06_MHz": -1.85, "axial_b_MHz": {"HSE06": 4.65, "DD-PBE0": 4.29, "r²SCAN": 3.51, "PBEsol": 3.26}, "principal_values_in_HSE06_MHz": [10.8, -4.6, -1.58], "axis_of_b_in_HSE06": "0.83 -0.38 -0.41", "quadrupole_coupling_eQVzz/h_MHz": {"HSE06": -5.13, "DD-PBE0": -5.0, "r²SCAN": -4.71, "PBEsol": -4.29}, "η_in_HSE06": 0.57}, {"nucleus": "¹⁷O", "count": 1, "place_Å": "0.28 -0.92 1.59", "from_the_nearest_atom_with_the_most_spin_Å": 1.85, "neighbours": "1 Mn at 1.85 Å and 2 Zr at 2.06 to 2.23 Å", "spin_on_each_atom": {"HSE06": -0.012, "DD-PBE0": 0.001, "r²SCAN": 0.023, "PBEsol": 0.05}, "spin_in_its_sphere_in_HSE06": {"p": -0.024}, "isotropic_a_MHz": {"HSE06": -0.58, "DD-PBE0": -1.02, "r²SCAN": -2.76, "PBEsol": -1.67}, "core's_part_of_a_in_HSE06_MHz": -1.07, "axial_b_MHz": {"HSE06": 5.15, "DD-PBE0": 4.8, "r²SCAN": 4.09, "PBEsol": 3.87}, "principal_values_in_HSE06_MHz": [9.73, -6.96, -4.5], "axis_of_b_in_HSE06": "0.39 -0.32 0.86", "quadrupole_coupling_eQVzz/h_MHz": {"HSE06": -5.41, "DD-PBE0": -5.28, "r²SCAN": -4.97, "PBEsol": -4.48}, "η_in_HSE06": 0.42}, {"nucleus": "¹⁷O", "count": 1, "place_Å": "-1.50 1.04 0.93", "from_the_nearest_atom_with_the_most_spin_Å": 2.05, "neighbours": "1 Mn at 2.05 Å, 2 Zr at 2.15 to 2.41 Å and 1 Hf at 2.29 Å", "spin_on_each_atom": {"HSE06": -0.022, "DD-PBE0": -0.018, "r²SCAN": -0.008, "PBEsol": 0.003}, "spin_in_its_sphere_in_HSE06": {"s": -0.001, "p": -0.029}, "isotropic_a_MHz": {"HSE06": 1.24, "DD-PBE0": 1.01, "r²SCAN": -0.06, "PBEsol": 0.73}, "core's_part_of_a_in_HSE06_MHz": -1.51, "axial_b_MHz": {"HSE06": 2.62, "DD-PBE0": 2.46, "r²SCAN": 2.11, "PBEsol": 2.02}, "principal_values_in_HSE06_MHz": [6.47, -1.62, -1.14], "axis_of_b_in_HSE06": "0.66 -0.57 -0.49", "quadrupole_coupling_eQVzz/h_MHz": {"HSE06": -3.25, "DD-PBE0": -3.2, "r²SCAN": -3.07, "PBEsol": -2.88}, "η_in_HSE06": 0.36}, {"nucleus": "¹⁷O", "count": 1, "place_Å": "1.04 1.35 1.04", "from_the_nearest_atom_with_the_most_spin_Å": 2.0, "neighbours": "1 Mn at 2.00 Å, 1 Hf at 2.13 Å and 2 Zr at 2.13 to 2.31 Å", "spin_on_each_atom": {"HSE06": -0.034, "DD-PBE0": -0.029, "r²SCAN": -0.021, "PBEsol": -0.013}, "spin_in_its_sphere_in_HSE06": {"s": -0.001, "p": -0.038}, "isotropic_a_MHz": {"HSE06": 0.85, "DD-PBE0": 0.62, "r²SCAN": 0.08, "PBEsol": 0.19}, "core's_part_of_a_in_HSE06_MHz": -2.0, "axial_b_MHz": {"HSE06": 2.52, "DD-PBE0": 2.33, "r²SCAN": 1.91, "PBEsol": 1.75}, "principal_values_in_HSE06_MHz": [5.9, -2.39, -0.95], "axis_of_b_in_HSE06": "0.47 0.63 0.61", "quadrupole_coupling_eQVzz/h_MHz": {"HSE06": -2.83, "DD-PBE0": -2.81, "r²SCAN": -2.74, "PBEsol": -2.63}, "η_in_HSE06": 0.44}, {"nucleus": "⁹¹Zr", "count": 1, "place_Å": "-0.57 2.42 2.29", "from_the_nearest_atom_with_the_most_spin_Å": 3.38, "neighbours": "7 O at 2.03 to 2.31 Å", "spin_on_each_atom": {"HSE06": 0.003, "DD-PBE0": 0.003, "r²SCAN": 0.003, "PBEsol": 0.004}, "spin_in_its_sphere_in_HSE06": {"s": 0.001, "d": 0.001}, "isotropic_a_MHz": {"HSE06": -2.82, "DD-PBE0": -2.92, "r²SCAN": -2.8, "PBEsol": -3.71}, "axial_b_MHz": {"HSE06": -0.38, "DD-PBE0": -0.39, "r²SCAN": -0.39, "PBEsol": -0.44}, "principal_values_in_HSE06_MHz": [-3.59, -2.53, -2.34], "axis_of_b_in_HSE06": "-0.20 0.66 0.73", "quadrupole_coupling_eQVzz/h_MHz": {"HSE06": -26.6, "DD-PBE0": -26.5, "r²SCAN": -25.7, "PBEsol": -25.9}, "η_in_HSE06": 0.77}, {"nucleus": "¹⁷⁷Hf", "count": 1, "place_Å": "2.38 2.46 -0.19", "from_the_nearest_atom_with_the_most_spin_Å": 3.43, "neighbours": "7 O at 2.02 to 2.37 Å", "spin_on_each_atom": {"HSE06": 0.002, "DD-PBE0": 0.002, "r²SCAN": 0.002, "PBEsol": 0.002}, "spin_in_its_sphere_in_HSE06": {"d": 0.001}, "isotropic_a_MHz": {"HSE06": 2.03, "DD-PBE0": 2.01, "r²SCAN": 1.96, "PBEsol": 2.1}, "axial_b_MHz": {"HSE06": 0.23, "DD-PBE0": 0.23, "r²SCAN": 0.23, "PBEsol": 0.26}, "principal_values_in_HSE06_MHz": [2.49, 1.89, 1.71], "axis_of_b_in_HSE06": "0.79 0.61 -0.10"}], "agreement_between_methods": {"about": "Each is against HSE06. The overlap is 1 − Σ|s − s′|/Σ(|s| + |s′|) over all atoms, and is 1 where their spins are the same. The counts and the mean are over the shells above that have a principal value of 5 MHz or more in HSE06, and the mean is of the changes' sizes, in the principal value whose axis lies nearest to that of HSE06's largest. DD-PBE0 has nearly HSE06's share of exact exchange in this host, so their agreement is little test.", "DD-PBE0": {"overlap_of_the_atoms'_spins": 0.98, "shells_with_the_same_sign_of_a": "6 of 6", "same_strongest_shell": true, "mean_change_in_the_largest_principal_value_percent": 8}, "r²SCAN": {"overlap_of_the_atoms'_spins": 0.95, "shells_with_the_same_sign_of_a": "3 of 6", "same_strongest_shell": true, "mean_change_in_the_largest_principal_value_percent": 34}, "PBEsol": {"overlap_of_the_atoms'_spins": 0.9, "shells_with_the_same_sign_of_a": "6 of 6", "same_strongest_shell": true, "mean_change_in_the_largest_principal_value_percent": 28}}, "host_crystal": {"space_group": "Pc", "primitive_cell_Å": ["0.0000 5.0511 0.0000", "-0.0077 0.0000 5.0781", "5.2654 0.0000 -0.0080"], "supercell_matrix": [[-2, 1, -1], [1, -2, -1], [-1, -2, 1]], "nearest_image_Å": 12.5}, "run_times": ["a rough start in PBEsol or PBEsol+U, an HSE06 relaxation, and the couplings in HSE06 and then in the three other methods, in VASP (144 atoms): 17,062 s on 16 vCPUs (Intel Xeon)."]}